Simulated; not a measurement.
{"formula": "Cu2CdF8", "space_group": "I422", "property": "relaxed structure and formation energy", "method": {"name": "r²SCAN", "program": "dft", "known_error": "On oxides and halides in our tests, it missed measured formation enthalpies by 0.07 eV per atom and volumes by 1% on average. Its competing phases and elements may have used any of our builds. Put on one zero, their energies agreed within 0.13 meV per atom in nine of ten, but about one magnetic run in fifty ended in another state."}, "notes": ["A learned potential took the relaxation's first steps, and DFT finished it. No distortion of lower symmetry was looked for, except any that an order of spins or orbitals brings, so the crystal may be unstable against one.", "The hull is built from a list of measured and predicted phases of these elements, in the same method. Most of those were relaxed by a learned potential and then loosely by DFT, which in a few left the potential's cell as it was.", "In our tests the cohesive energies of 22 transition metals missed by 0.4 eV per atom on average, and a compound carries its elements' errors in proportion.", "The formation energy is relative to fcc Cu, hcp Cd and F₂ molecules.", "In our tests on oxides and fluorides of Cu or Ag that is beyond divalent, the gap in r²SCAN was typically 45 to 65% narrower than HSE06's, which may itself be too wide."], "structure": {"cell": {"a": 5.303, "c": 10.007}, "sites": [["Cu", "4d", 0, 0.5, 0.25], ["Cd", "2a", 0, 0, 0], ["F", "16k", 0.1624, 0.3257, 0.8722]], "relaxed_in": "r²SCAN", "before_relaxation": {"source": "a calculated one, made by putting other elements into a structure from the Materials Project or the Crystallography Open Database and relaxing it with the learned potential PET-OMat", "space_group": "I422", "cell": {"a": 5.405, "c": 10.238}, "sites": [["Cu", "4d", 0, 0.5, 0.25], ["Cd", "2a", 0, 0, 0], ["F", "16k", 0.161, 0.3256, 0.8718]]}}, "values": {"formation_energy_eV_per_atom": -1.805, "energy_above_hull_meV_per_atom": 85, "cohesive_energy_eV_per_atom": 3.25, "band_gap_eV": 1.69, "gap_is_direct": true, "least_direct_gap_eV": 1.69, "density_g_per_cm3": 4.62, "volume_Å3_per_atom": 12.79, "magnetic_order": "none", "dimensions_of_bonding": 3, "is_polar": false, "nearest_neighbours_Å": {"Cu–F": 1.76, "Cd–F": 2.32}, "neighbours": {"Cu": "4 F at 1.76 Å [CuF₄ square]", "Cd": "8 F at 2.32 Å [CdF₈ square antiprism]", "F": "1 Cu at 1.76 Å and 1 Cd at 2.32 Å (Cu–F–Cd 126°)"}, "shortest_distances_of_other_pairs_Å": {"Cu–Cd": 3.65, "Cu–Cu": 3.75}, "lowest_mixture_of_other_formulas": [{"formula": "CuF3", "space_group": "R-3c", "share_of_atoms": 0.727, "formation_energy_eV_per_atom": -1.662, "structure_is_from": "our own calculations"}, {"formula": "CdF2", "space_group": "Fm-3m", "share_of_atoms": 0.273, "formation_energy_eV_per_atom": -2.495, "structure_is_from": "the Materials Project"}], "energy_above_that_mixture_meV_per_atom": 85}, "notes_on_the_results": {"notes": ["Through its 4 F, Cu shares corners with 4 Cd. Through its 8 F, Cd shares corners with 8 Cu.", "Another structure of this formula, one built by analogy with a form of CdAu₂F₈, in space group P4/mcc, lies 3 meV per atom below the crystal, which counts as a tie, and its volume is about 2% larger.", "No moments survive from a start with parallel spins.", "The band gap is direct, at Γ."]}, "run_times": {"relaxation_and_ground_state": ["The learned potential PET-MAD, first guess at the structure, which DFT may not use (11 atoms): 17 s on 4 vCPUs (AMD EPYC).", "r²SCAN single point, 2 runs (11 atoms): 14 s (75 k-points, spin-polarised) and 20 s (245 k-points) on 4 vCPUs (Intel Xeon).", "r²SCAN relaxation (11 atoms, 75 k-points, 5 steps): 8 s on 4 vCPUs (Intel Xeon).", "r²SCAN single point with band energies, 2 runs (11 atoms, 75 k-points): 6 s (bands at 13 k-points) and 9 s (bands at 55 k-points) on 4 vCPUs (Intel Xeon).", "Together these used 4.9 vCPU-minutes."]}}